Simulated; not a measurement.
{"formula": "AgCd2InS4", "space_group": "Cm", "property": "second-order optical susceptibility", "method": {"name": "r²SCAN perturbation theory to third order, for the electrons at low frequency with the ions held, on the structure from r²SCAN+rVV10", "program": "The DFT code, with our own scripts for the figures over directions", "known_error": "The error of these figures isn't known, since our tests against measurement counted no such run."}, "notes": ["The response has local fields but no excitons, and keeps r²SCAN's own gap, which is about 0.6 eV on its k-mesh, though a mesh can miss the band edges.", "The remaining notes are on the crystal's structure and ground state.", "r²SCAN+rVV10 puts Cu's and Ag's filled d levels too high, so such a compound's gap is typically 0.6 to 1.1 eV too narrow, and can close."], "caution": "Some of these results are doubtful; see the notes after them.", "values": {"powder_d_pm_per_V": null, "largest_d_with_pump_and_harmonic_polarised_alike_pm_per_V": null}, "structure": {"cell": {"a": 15.053, "b": 4.11, "c": 7.151, "beta": 116.96}, "sites": [["Ag", "2a", 0, 0, 0], ["Cd", "2a", 0.2413, 0, 0.5728], ["Cd", "2a", 0.7507, 0, 0.0965], ["In", "2a", 0.4919, 0, 0.5238], ["S", "2a", 0.1868, 0, 0.1893], ["S", "2a", 0.4279, 0, 0.7795], ["S", "2a", 0.6784, 0, 0.6935], ["S", "2a", 0.9433, 0, 0.2934]], "relaxed_in": "r²SCAN+rVV10", "starting_structure": "a calculated one from the Materials Project"}, "ground_state": {"method": "r²SCAN+rVV10", "program": "dft", "energy_above_hull_meV_per_atom": 27, "magnetic_order": "none"}, "notes_on_the_results": {"notes": ["This run failed a check, so its figures are only in these notes, as calculated, and aren't given as values. In r²SCAN+rVV10 the least direct gap is only 0.57 eV, under our limit of 0.7 eV, below which a response of third order depends strongly on the gap, and may not be converged.", "d = χ⁽²⁾/2 in pm/V, with x along a, y along b and z normal to both: d₁₂ = +12.5, d₁₁ = −11.5, d₃₂ = +11.5, d₁₃ = −7.94, d₃₃ = −6.85, d₃₁ = −5.61, and symmetry gives the rest.", "Kurtz and Perry's root mean square over orientations, as for a powder, is 12.7 pm/V. With the pump and its harmonic polarised alike, d reaches 20.9 pm/V, at θ = 48° from z and φ = 0° from x.", "The electrons' refractive index at low frequency is 2.462 for light polarised at θ = 47° from z and φ = 180° from x; 2.487 along b; 2.489 at θ = 43° from z and φ = 0° from x (x lies along a, and z is normal to a and b). Miller's ratio, the powder's d over the cube of the mean susceptibility of 5.15, is 0.093 pm/V. The run bounds its own numerical error at 0.07 pm/V in an entry of d."]}, "run_times": {"this_property": ["r²SCAN DFPT Raman tensors and χ⁽²⁾ with their ground state (8 atoms, 48 k-points, 384-point k-mesh for the density and further k-points of its own for the field's response): 6.2 min on 16 vCPUs (AMD EPYC)."]}}